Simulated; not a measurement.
{"formula": "TmNiGe", "space_group": "Pnma", "property": "relaxed structure and formation energy", "method": {"name": "r²SCAN", "program": "our DFT code", "known_error": "On compounds of trivalent lanthanides with 4f in the core in our tests, it missed measured volumes by 1.5% and five formation enthalpies by 0.1 eV per atom on average. Its competing phases and elements may have used one too. Put on one zero, their energies agreed within 0.13 meV per atom in nine of ten, but about one magnetic run in fifty ended in another state."}, "notes": ["A learned potential took the relaxation's first steps, and DFT finished it. No distortion of lower symmetry was looked for, except any that an order of spins or orbitals brings, so the crystal may be unstable against one.", "The hull is built from a list of measured and predicted phases of these elements, in the same method. Most of those were relaxed by a learned potential and then loosely by DFT, which in a few left the potential's cell as it was.", "The states at the Fermi level are averaged over about 0.1 eV.", "The formation energy is relative to hcp Tm (taken without spin, though weak 5d moments would lower it by about 25 meV per atom), ferromagnetic fcc Ni and diamond Ge.", "Tm is calculated as trivalent, with its 4f electrons held in the core, so their moment and levels are left out. Its PAW file is pslibrary's, regenerated with an added f projector that was set by agreement with VASP.", "Holding 4f in the core leaves false steps in formation energy from one lanthanide to the next. The energy above the hull mostly cancels these steps. A frozen 4f shell overstates the lanthanides' contraction. In our r²SCAN tests against measured cells, insulators' volumes were typically 2% too large with Pr or Nd and 1 to 2% too small with Dy to Tm, against 0.5% too large with Y, La or Lu."], "values": {"formation_energy_eV_per_atom": -0.87, "energy_above_hull_meV_per_atom": 0, "band_gap_eV": 0.0, "states_at_fermi_level_per_eV_per_atom": 0.49, "unenhanced_sommerfeld_coefficient_mJ_per_K2_per_mol_of_atoms": 1.16, "density_g_per_cm3": 9.85, "volume_Å3_per_atom": 16.88, "magnetic_order_without_4f_moments": "none", "dimensions_of_bonding": 3, "is_polar": false, "nearest_neighbours_Å": {"Ni–Ge": 2.41, "Tm–Ni": 2.86}, "neighbours": {"Tm": "6 Ni at 2.86 to 3.12 Å, 6 Ge at 2.90 to 3.03 Å and 4 Tm (2 at 3.44 and 2 at 3.64 Å)", "Ni": "4 Ge (2 at 2.41, 1 at 2.48 and 1 at 2.65 Å) and 6 Tm at 2.86 to 3.12 Å", "Ge": "4 Ni (2 at 2.41, 1 at 2.48 and 1 at 2.65 Å) and 6 Tm at 2.90 to 3.03 Å"}, "shortest_distances_of_other_pairs_Å": {"Ni–Ni": 3.52, "Ge–Ge": 3.64}, "lowest_mixture_of_other_formulas": [{"formula": "Tm3Ni2Ge3", "space_group": "Cmcm", "share_of_atoms": 0.8, "formation_energy_eV_per_atom": -0.897, "structure_is_by_analogy": true}, {"formula": "TmNi4Ge", "space_group": "Cmmm", "share_of_atoms": 0.2, "formation_energy_eV_per_atom": -0.51, "structure_is_from": "Alexandria"}], "energy_above_that_mixture_meV_per_atom": -50}, "structure": {"cell": {"a": 6.778, "b": 4.164, "c": 7.177}, "sites": [["Tm", "4c", 0.0075, 0.25, 0.2076], ["Ni", "4c", 0.3085, 0.25, 0.9193], ["Ge", "4c", 0.1991, 0.25, 0.5896]], "relaxed_in": "r²SCAN", "before_relaxation": {"source": "a calculated one from the Materials Project", "space_group": "Pnma", "cell": {"a": 6.77, "b": 4.16, "c": 7.181}, "sites": [["Tm", "4c", 0.0071, 0.25, 0.2077], ["Ni", "4c", 0.3084, 0.25, 0.9188], ["Ge", "4c", 0.1992, 0.25, 0.5893]]}}, "notes_on_the_results": {"notes": ["Learned potentials relaxed some other structures of this formula and put them higher, and DFT didn't calculate them, so one may still be lower. The nearest are in space groups Imm2 and P6_3/mmc, and are estimated to lie about 15 and 40 meV per atom higher.", "The relaxed crystal is itself among the listed phases, one from the Materials Project, and the Materials Project or the COD lists a sample in its space group.", "No lower state came from starting with parallel or opposed spins."]}, "run_times": {"relaxation_and_ground_state": ["The learned potential PET-OMat, first guess at the structure, which DFT may not use (12 atoms): 11 s on 4 vCPUs (AMD EPYC).", "Our DFT code, r²SCAN single point, 10 runs: from 11 s (12 atoms, 160 k-points, spin-polarised, light settings) to 89 s (24 atoms, 80 k-points, spin-polarised, light settings) on 4 vCPUs, summing to 6.2 min.", "Our DFT code, r²SCAN single point (12 atoms, 450 k-points): 16 s on 16 vCPUs (Intel Xeon).", "Our DFT code, r²SCAN relaxation (12 atoms, 180 k-points, 5 steps): 28 s on 4 vCPUs (AMD EPYC).", "Our DFT code, r²SCAN single point with band energies (12 atoms, 224 k-points, bands at 204 k-points): 45 s on 4 vCPUs (Intel Xeon 6975P-C).", "Together these used 35 vCPU-minutes."]}}